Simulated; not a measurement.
{"formula": "In2(CN2)3", "space_group": "R-3c", "property": "point defect", "of": {"defect": "Si on N's site"}, "method": {"name": "r²SCAN supercell at one k-point, searched from several starting structures in PBEsol, relaxed in VASP, given its energies by single points in our DFT code, corrected for its size, and set against HSE06's band edges", "program": "VASP 6.6.1 for the supercells' structures, with our DFT code for their energies, our DFT code for the band edges and the permittivity, and pydefect 0.10.1 for the correction", "known_error": "Twenty-four acceptors' levels were 0.26 eV from measured ones on average, and mostly too deep; formation energies were 0.5 eV off for Schottky and Frenkel pairs, nearly all in halides, and a like calculation of neutral oxygen vacancies was 0.8 eV off. All those tests but the oxygen vacancies' had VASP's energies for the supercells, and not our DFT code's. The cells weren't relaxed again in our DFT code, which would usually change the energies only slightly. A capture's relaxation and emission peak are more sensitive to that."}, "notes": ["Charges from +3 to −1 were calculated, in a supercell of 66 atoms whose images lie 10.3 Å apart. There, at one mean-value k-point, away from Γ, VASP relaxed 15 defect structures with PBEsol, and then, with r²SCAN, the best at each charge that the defect held. A relaxation stops, often at its first step in the second functional, once it is predicted to gain under 4 meV more in the first or 8 meV in the second, and that gain is counted. One that runs out of steps may have up to 50 meV left. The size correction (after Kumagai and Oba) uses a static permittivity of 6.3 to 14.2 by axis.", "The remaining notes are on the crystal's structure and ground state.", "The gap in r²SCAN is typically 20 to 30% too narrow, by our tests."], "caution": "Some of these results are doubtful; see the notes after them.", "values": {"host_band_gap_eV": 3.37, "stable_charges": [3, 1, -1], "further_charges_may_be_stable": true, "transition_levels": [{"charges": "+3/+1", "above_valence_band_eV": null, "below_conduction_band_eV": null}, {"charges": "+1/-1", "above_valence_band_eV": null, "below_conduction_band_eV": null}], "formation_energy_with_fermi_level_at_valence_band_top_eV": {"+3": null, "+2": null, "+1": null, "0": 6.94, "-1": 8.98}, "formation_energy_with_fermi_level_in_mid_gap_eV": null, "growth_for_these_energies": {"chemical_potentials_from_elements_at_0_K_eV": {"Si": -2.97, "N": -0.02}, "in_equilibrium_with": ["elemental C", "solid InN from the Materials Project", "solid Si₃N₄ from the Materials Project"]}, "capture_of_a_carrier": {"charge_before": -1, "captures": "hole", "zero_phonon_line_eV": 2.04, "relaxation_energy_eV": 0.72, "mean_phonon_energy_meV": 67, "huang_rhys_factor": null, "classical_barrier_to_nonradiative_capture_eV": null, "emission_peak_if_radiative_eV": 1.32, "emission_width_at_300_K_eV": 0.55}}, "structure": {"cell": {"a": 6.094, "c": 28.914}, "sites": [["In", "12c", 0, 0, 0.1638], ["C", "18e", 0.303, 0, 0.25], ["N", "36f", 0.0047, 0.3987, 0.9574]], "relaxed_in": "r²SCAN", "starting_structure": "a calculated one from the Alexandria database"}, "ground_state": {"method": "r²SCAN", "program": "our DFT code", "energy_above_hull_meV_per_atom": 0, "magnetic_order": "none"}, "notes_on_the_results": {"notes": ["Aligned by the mean electrostatic potential, HSE06's valence-band top lies 0.48 eV below r²SCAN's, and its conduction-band bottom 0.25 eV above r²SCAN's, whose gap is 2.64 eV with the supercell's settings. Unless it is said below, a deep level stays put while those edges move, so its depth changes by that edge's shift.", "The formation energies and levels are from single points in our DFT code with r²SCAN, at the same k-point, on the structures that VASP relaxed: the perfect cell's and the defect's at charges of +3, +2, +1, 0 and −1. The elements' energies are our DFT code's too, as the chemical potentials are. The structures, the spins, the orbitals that decide which states count and the relaxation that follows a capture are VASP's. So are r²SCAN's own gap and band edges above, and the energy by which the perfect crystal traps a carrier, which therefore compares only roughly with the energies here.", "At a charge of −1, it has 1 C at 1.77 Å and 2 In at 2.52 to 2.55 Å, where N had 1 C at 1.22 Å and 2 In at 2.21 to 2.27 Å, and lies 1.1 Å off the site. At a charge of +1, it has 1 C at 1.86 Å, 1 N at 1.88 Å and 1 In at 2.51 Å, where N had 1 C at 1.22 Å and 1 In at 2.21 Å, and lies 1.4 Å off the site. At a charge of +3, it has 3 N at 1.90 to 1.96 Å, where N had 1 C at 1.22 Å (of which 1 C is now 3.23 Å away), and lies 3.0 Å off the site, and 3 N atoms have moved 0.6 to 0.8 Å off their sites.", "By these energies the crystal can't form from N₂ at 1000 K and 1 bar (−1.03 eV for N), so the growth that needs the least of that gas is taken, whether or not it is the best.", "At a charge of −1 the defect can capture a hole from the valence-band top, which frees 2.04 eV. The atoms then move, by 2.7 amu^½ Å in mass-weighted distance, and give 0.72 eV to phonons, so the emission peaks at 1.32 eV. Of that relaxation, 0.28 eV is the correction for the cell's size, mostly for the ions' polarisation beyond it. The motion and its forces are only those within the cell. By the forces that set off that motion, the phonons' mean energy is 67 meV. That makes the band 0.51 eV wide at half its height in the cold, and 0.55 eV at 300 K. The classical barrier to capture and the Huang–Rhys factor are too sensitive to the small forces that were left on the initial structure to be given. Any error in HSE06's gap passes into these energies. This capture is at the level (0/−1), 2.04 eV above the valence-band top and 1.33 eV below the conduction-band bottom. That isn't among the levels above, since the state at a charge of 0 didn't come out stable. In that state, with one unpaired electron and 43% of the atoms' spin on one Si and one N, it has 1 C at 1.80 Å and 1 In at 2.63 Å, where N had 1 C at 1.22 Å and 1 In at 2.21 Å, and lies 1.3 Å off the site. Stiff modes rule the phonons' mean energy, so a Huang–Rhys factor made from it would be a lower bound. The hole is taken from its band's edge, though by this method it first traps itself in this crystal, by 0.27 eV, which would lower the zero-phonon line by as much. In our tests in GaN, this method's emission peaks were 0.15 to 0.9 eV too low.", "The supercell's shape and volume were held, and the strain around this Si reaches its images, so the formation energies may be too high or too low.", "The size correction reaches 1.6 eV, so the energy at a charge of +3 is less sure. No charge more positive than +3 was calculated, though it may reach one, so a level may be missing, and the formation energy too high. At a charge of +3 it has moved so far that it is really an interstitial beside a vacancy. Only the nearest neighbours are listed, so longer bonds may be left out. HSE06 often makes so wide a gap too narrow, by a few tenths of an eV or, in the widest, by over 2 eV, so levels may lie further from one edge or both than is given, and one just inside the true gap may be missed. The edges' error also passes into the formation energies of charged states, and of those with a shallow or localised carrier.", "With two or more holes, this defect may have a lower structure than the search found, since the atoms around it can then bond or move in more ways than were tried. So the values that this is likeliest to change aren't given, and the others are for the structures that were found.", "At some charges this defect may be lower with a carrier that traps itself beside it, since such a trap wasn't sought at every charge. So the values that this is likeliest to change aren't given, and the others are for the structures that were found."]}, "run_times": {"this_property": ["Our DFT code, r²SCAN single point (22 atoms, 32 k-points): 6 s on 4 vCPUs (Intel Xeon Platinum 8375C).", "Our DFT code, HSE06 single point with band energies (22 atoms, 32 k-points, bands at 1 k-point): 28 s on 16 vCPUs (AMD EPYC).", "Our DFT code, r²SCAN single point with band energies (22 atoms, 64 k-points, bands at 4 k-points): 2 s on one H100 GPU.", "Our DFT code, r²SCAN DFPT Γ-point phonons, permittivity and Born charges with their ground state (22 atoms, 49 k-points, further k-points of its own for the field's response): 2.1 min on 4 vCPUs (AMD EPYC).", "pydefect, finite-size charge corrections, 18 runs: 2 to 3 s each on 4 vCPUs (Intel Xeon), summing to 39 s.", "Our DFT code, r²SCAN single point, 6 runs (66 atoms, 1 k-point): from 16 s (charged cell) to 28 s (spin-polarised) on 4 vCPUs (Intel Xeon), summing to 2.0 min.", "Its runs, timed or not, include those on the perfect crystal, and any on an element, but not those behind its hull of competing phases."]}}